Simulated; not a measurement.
{"formula": "CoPd", "space_group": "R-3m", "property": "optical response and colour of a metal", "method": {"name": "r²SCAN", "program": "dft", "known_error": "In our tests on 21 metals, its reflectance near 633 nm missed the measured one by 4 percentage points in the median, but by 19 to 28 in copper, TiN and AuAl₂, and in an earlier test by 38 in VN."}, "notes": ["The spectrum is that of independent particles, without local fields or spin–orbit coupling. The free electrons' damping isn't calculated, but taken as 0.1 eV. The transitions between bands are smeared by 0.1 eV, and their lifetimes, which would smooth peaks and dips, are left out.", "A reflectance is a flat surface's at normal incidence, and the colour is that of its mirror reflection in daylight. They and ε are means over polarisations. The film is free-standing and has that mean ε, and the sunlight is AM1.5G. The sphere is far smaller than the wavelength, and a value for a range is a mean over photon energy.", "These are the figures of the magnetic order that is given, and can change much with that order. The plasma energy and colour can be far off if the moments are false.", "The lowest plasmon is taken as the first energy at which ε₁ rises through zero with an ε₂ under 2, or under 5 if that zero is sharp.", "The remaining notes are on the crystal's structure and ground state.", "r²SCAN puts the magnetic metals Cr, Fe and Co too low in energy beside many of their compounds, so one that has been made can seem unstable, most of all where that element is among its competing phases.", "r²SCAN can give a metal moments that are too large, or that the real one lacks, and can choose the wrong order."], "values": {"unscreened_plasma_energy_of_free_electrons_eV": 6.96, "least_unscreened_plasma_energy_over_polarisations_eV": 6.65, "polarisation_of_plasmon_and_onset": "none, as they are those of the mean ε", "lowest_plasmon_eV": null, "interband_onset_eV": null, "reflectance_percent": {"450 nm": 67, "550 nm": 67, "633 nm": 68, "650 nm": 69}, "permittivity_at_633_nm": {"ε1": -13, "ε2": 24}, "interband_ε2": {"0.5 eV": 42, "0.75 eV": 39, "1 eV": 38, "1.25 eV": 40, "1.5 eV": 30, "2 eV": 22, "3 eV": 11, "5 eV": 5.1}, "plasmonic_quality_−ε1/ε2_at_633_nm": 0.55, "colour_CIELAB": {"L*": 86, "a*": 1, "b*": 1, "C*": 1}, "sunlight_absorbed_by_an_opaque_piece_percent": 29, "daylight_through_a_10_nm_film_percent": 19, "width_of_hyperbolic_range_eV": 0.0, "absorption_of_a_small_sphere_in_water_um2_per_um3": {"400 to 700 nm": 13, "700 to 1350 nm": 3.4}, "mean_interband_ε2_from_800_to_2500_nm": 38}, "structure": {"cell": {"a": 2.658, "c": 12.847}, "sites": [["Co", "3a", 0, 0, 0], ["Pd", "3b", 0, 0, 0.5]], "relaxed_in": "r²SCAN", "starting_structure": "a calculated one from the Materials Project"}, "ground_state": {"method": "r²SCAN", "program": "dft", "energy_above_hull_meV_per_atom": 128, "magnetic_order": "ferromagnetic"}, "notes_on_the_results": {"notes": ["The free electrons' plasma energy is 6.96 eV (7.1 across c and 6.6 along c). The mean ε₁ first rises through zero at 8.34 eV, but with an ε₂ of 2.4 that is too damped to count as a plasmon. With such a loss a zero counts only if its width is under a fifth of its energy, and this one's width is more than that energy. The mean ε has no plasmon up to 24 eV.", "The mean ε₂ of the transitions between bands is already over 1 at 0.3 eV, the lowest energy that is looked at, so no onset is given.", "At 633 nm, depending on the polarisation, it reflects 70% across c and 66% along c, a contrast of 4 points.", "The absorption of a small sphere of it in water has no strong, clear peak between 0.5 and 5 eV, but rises to 105 μm² per μm³ by 5 eV. The sphere's plasmon needs ε₁ near −3.5 and a small ε₂.", "The remaining notes are on the crystal's structure and ground state.", "Another structure of this formula, one built by analogy with a form of CoPt, in space group P4/mmm, lies 50 meV per atom below the crystal."]}, "run_times": {"this_property": ["r²SCAN single point with independent-particle optics (2 atoms, 8,788 k-points, 40 bands, k·p interpolation between the k-points, spin-polarised): 2.3 min on 4 vCPUs (AMD EPYC)."]}}